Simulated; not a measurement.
{"formula": "CdSiP2", "space_group": "I-42d", "property": "Seebeck coefficient against doping and temperature", "of": {"carriers": "electrons"}, "method": {"name": "Boltzmann equation at a constant relaxation time, on r²SCAN's bands with spin–orbit coupling", "program": "The DFT code and BoltzTraP2 26.3.1", "known_error": "In our only tests with gaps over 1 eV in r²SCAN, on three oxides and TiCoSb, whose gaps reach 2.2 eV, it fell short of all 14 measured coefficients, typically by a third."}, "notes": ["BoltzTraP2 interpolated the bands from 179 k-points that symmetry leaves distinct, and misses further points near the edges by about 2 meV.", "Each mass is that of one parabolic band with as many electrons and the same conductivity or Seebeck coefficient.", "The values without an axis are for grains of all orientations side by side.", "While one sign of carrier conducts, the coefficient depends on how the relaxation time changes with energy, and not on its length. The second set of values has scattering in proportion to the density of states, which in doped crystals missed measurements by more, nearly always falling short, and sometimes had the wrong sign.", "Doping only moves the Fermi level in the static crystal's bands, which is crude at 10²¹ per cm³. Phonon drag and polarons are left out, and whether the crystal can be so doped or so heated isn't calculated.", "The remaining notes are on the crystal's structure and ground state.", "The gap in r²SCAN is typically 20 to 30% too narrow, by our tests."], "caution": "Some of these results are doubtful; see the notes after them.", "values": {"net_doping_per_cm3": [1e+18, 1e+19, 1e+20, 1e+21], "seebeck_coefficient_microvolt_per_K": {"300 K": [-367, -181, -63, -32], "600 K": [-474, -282, -140, -66], "900 K": [-562, -368, -206, -98]}, "seebeck_coefficient_with_scattering_by_density_of_states_microvolt_per_K": {"300 K": [-316, -137, -20, -12], "600 K": [-404, -211, -51, -18], "900 K": [-460, -264, -91, -22]}, "seebeck_coefficient_by_axis_microvolt_per_K": {"a": {"300 K": [-366, -180, -60, -27], "600 K": [-469, -276, -132, -60], "900 K": [-551, -357, -194, -94]}, "c": {"300 K": [-372, -186, -73, -42], "600 K": [-492, -301, -168, -77], "900 K": [-598, -404, -240, -106]}}, "conductivity_over_relaxation_time_1e18_per_ohm_m_s": {"300 K": [0.077, 0.76, 6.8, 59], "600 K": [0.073, 0.72, 6.7, 57], "900 K": [0.068, 0.68, 6.5, 54]}, "conductivity_over_relaxation_time_by_axis_1e18_per_ohm_m_s": {"a": {"300 K": [0.093, 0.91, 8.0, 56], "600 K": [0.086, 0.85, 7.7, 55], "900 K": [0.079, 0.78, 7.2, 53]}, "c": {"300 K": [0.044, 0.44, 4.5, 64], "600 K": [0.045, 0.45, 4.8, 61], "900 K": [0.048, 0.49, 5.1, 58]}}, "undoped_seebeck_coefficient_microvolt_per_K": {"900 K": -352}, "undoped_seebeck_coefficient_with_scattering_by_density_of_states_microvolt_per_K": {"900 K": -774}, "undoped_seebeck_coefficient_by_axis_microvolt_per_K": {"a": {"900 K": -412}, "c": {"900 K": -187}}, "undoped_conductivity_over_relaxation_time_1e18_per_ohm_m_s": {"900 K": 0.00028}, "undoped_conductivity_over_relaxation_time_by_axis_1e18_per_ohm_m_s": {"a": {"900 K": 0.00031}, "c": {"900 K": 0.00022}}, "undoped_carriers_of_each_sign_per_cm3": {"900 K": 2800000000000000.0}, "fermi_level_above_the_conduction_band_bottom_eV": {"300 K": [-0.04, 0.03, 0.19, 0.48], "600 K": [-0.15, -0.02, 0.16, 0.47], "900 K": [-0.28, -0.1, 0.12, 0.45]}, "conductivity_mass_in_electron_masses": {"300 K": [0.37, 0.37, 0.41, 0.48], "600 K": [0.39, 0.39, 0.42, 0.49], "900 K": [0.41, 0.41, 0.43, 0.52]}, "seebeck_mass_in_electron_masses": {"300 K": [0.37, 0.38, 0.46, 1.1], "600 K": [0.43, 0.44, 0.6, 1.1], "900 K": [0.57, 0.58, 0.73, 1.2]}, "highest_power_factor_over_relaxation_time_1e10_W_per_m_K2_s": {"300 K": 8.4, "600 K": 27, "900 K": 52}, "doping_at_that_power_factor_per_cm3": {"300 K": 4e+20, "600 K": 5e+20, "900 K": 1e+21}, "seebeck_coefficient_at_that_power_factor_microvolt_per_K": {"300 K": -56, "600 K": -89, "900 K": -98}, "with_a_coefficient_of_at_least_100_microvolt_per_K": {"highest_power_factor_over_relaxation_time_1e10_W_per_m_K2_s": {"300 K": 2.6, "600 K": 26, "900 K": 52}, "doping_at_that_power_factor_per_cm3": {"300 K": 2e+19, "600 K": 4e+20, "900 K": 9e+20}, "seebeck_coefficient_at_that_power_factor_microvolt_per_K": {"300 K": -126, "600 K": -101, "900 K": -101}}, "gap_of_these_bands_eV": 1.6}, "structure": {"cell": {"a": 5.696, "c": 10.476}, "sites": [["Cd", "4a", 0, 0, 0], ["Si", "4b", 0, 0, 0.5], ["P", "8d", 0.2963, 0.25, 0.125]], "relaxed_in": "r²SCAN", "starting_structure": "a calculated one from the Open Quantum Materials Database"}, "ground_state": {"method": "r²SCAN", "program": "dft", "energy_above_hull_meV_per_atom": 0, "magnetic_order": "none"}, "notes_on_the_results": {"notes": ["The bands have a gap of 1.60 eV, against a gap of 1.60 eV without spin–orbit coupling.", "Within 0.3 eV of their bottom, the conduction bands have minima at Γ (one valley) and at a point near k = (0.19, 0, 1) (4 valleys, 0.26 eV higher). Here k is in the reciprocal axes of the conventional cell. Valleys with a barrier of under 15 meV between them count as one.", "The undoped values hang on the gap, and the coefficient above all on the assumption that electrons and holes have the same relaxation time. At 900 K they hold only for a perfect crystal, since a real one's defects can outnumber so few carriers. At 900 K the coefficient can be tens of μV/K off, since the sums count no state over 18 kT from the Fermi level. At 300 and 600 K the gap is too wide for the sums to give them.", "The highest power factor is sought among the dopings of 10¹⁷ to 10²¹ per cm³ that give the coefficient the carriers' own sign, and leave the Fermi level within 0.5 eV of the gap. At 900 K it is still rising at one of those limits. At 300, 600 and 900 K its coefficient is under 100 μV/K in size, so the carriers' own conduction of heat would leave a poor thermoelectric."]}, "run_times": {"this_property": ["r²SCAN+SOC single point with band energies, 3 runs (8 atoms, 75 k-points): from 24 s (bands at 30 k-points) to 27 s (bands at 83 k-points) on 16 vCPUs, summing to 78 s.", "r²SCAN+SOC single point with band energies (8 atoms, 75 k-points, bands at 3 k-points): 21 s on 4 vCPUs (AMD EPYC).", "BoltzTraP2, band interpolation and Boltzmann transport (8 atoms, 16 bands, 179 irreducible k-points): 17 s on 4 vCPUs (AMD EPYC).", "BoltzTraP2, band interpolation and search for valleys (8 atoms, 16 bands, 179 irreducible k-points): 12 s on 4 vCPUs (AMD EPYC).", "Together these used 24 vCPU-minutes."]}}